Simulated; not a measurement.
{"formula": "CaNiTa2N4", "space_group": "Cmcm", "property": "plasma frequency and Fermi velocity", "method": {"name": "r²SCAN", "program": "The DFT code and BoltzTraP2 26.3.1", "known_error": "In our tests on 28 metals, its plasma frequencies missed the measured ones by 13% in the median and were mostly too high, most of all in the magnets Fe and FeSn, at 1.7 and 2.6 times the measured."}, "notes": ["BoltzTraP2 interpolated the bands from 1454 irreducible k-points. The sums over the Fermi surface are at 300 K, without spin–orbit coupling. The plasma frequency is Drude's, unscreened. All electrons are taken to have one mean free path λ, which isn't calculated. Correlations that make electrons heavier are left out."], "values": {"plasma_frequency_eV": 1.52, "rms_fermi_velocity_1e5_m_per_s": 1.97, "resistivity_times_mean_free_path_1e-16_ohm_m2": 48.0, "lowest_plasma_frequency_eV": 0.99, "highest_plasma_frequency_eV": 1.79, "resistivity_times_mean_free_path_along_best_axis_1e-16_ohm_m2": 33.1, "resistivity_times_mean_free_path_along_worst_axis_1e-16_ohm_m2": 116}, "structure": {"cell": {"a": 3.127, "b": 10.517, "c": 10.811}, "sites": [["Ca", "4c", 0, 0.1089, 0.25], ["Ni", "4c", 0, 0.8387, 0.25], ["Ta", "8f", 0, 0.3686, 0.0615], ["N", "4a", 0, 0, 0], ["N", "4c", 0, 0.4453, 0.25], ["N", "8f", 0, 0.2678, 0.6051]], "relaxed_in": "r²SCAN", "starting_structure": "a calculated one from the Alexandria database"}, "ground_state": {"method": "r²SCAN", "program": "dft", "energy_above_hull_meV_per_atom": 119, "magnetic_order": "none"}, "notes_on_the_results": {"notes": ["The plasma frequency is 1.79 eV along c, 1.66 along a and 0.99 along b, with a root mean square of 1.52. On their own k-mesh, these sums have 0.25 states per eV and atom at the Fermi level.", "The resistivity times λ is 33.1 × 10⁻¹⁶ Ω m² along c, 42.3 along a and 116 along b, with a harmonic mean of 48.0."]}, "run_times": {"this_property": ["r²SCAN single point with band energies, 7 runs (16 atoms, 324 k-points): from 11 s (bands at 96 k-points) to 39 s (bands at 1,454 k-points) on 16 vCPUs, summing to 2.9 min.", "BoltzTraP2, band interpolation and Boltzmann transport, 4 runs (16 atoms, 5 bands): from 2 s (96 irreducible k-points) to 11 s (1,454 irreducible k-points) on 4 vCPUs (AMD EPYC), summing to 19 s.", "Together these used 48 vCPU-minutes."]}}